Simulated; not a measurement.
{"formula": "NbOCl3", "space_group": "P-42_1m", "property": "infrared spectrum", "method": {"name": "r²SCAN+rVV10, from the harmonic vibrations at Γ and the Born charges, with the response to a field in r²SCAN", "program": "dft", "known_error": "In our tests of r²SCAN on 200 measured infrared and Raman lines of 41 crystals, half of the frequencies were within 1.6% and nine in ten within 7%, soft ones worst, but no intensity was compared with a measurement."}, "notes": ["By symmetry, the optical modes are 9A1 + 6B1, seen in Raman spectra alone; 8B2 + 14E, seen in both Raman and infrared spectra; and 6A2, seen in neither.", "Only a few kinds of bond are examined in naming a mode's motion, so it may also stretch others.", "The lines are at their harmonic, transverse frequencies. Stability away from Γ wasn't calculated. Intensities are areas, averaged over directions and for a mole of the formula as it's written. A relative one has the largest as 100, and is null where symmetry forbids the line. Brackets give the direction of the field that is absorbed. Only the main shares of the kinetic energy are given.", "The remaining notes are on the crystal's structure and ground state.", "The gap of a halide in r²SCAN+rVV10 is typically 25 to 35% too narrow, by our tests."], "values": {"infrared_active_lines": 22, "strongest_line_cm-1": 649, "its_intensity_km_per_mol": 3003, "total_intensity_km_per_mol": 3995, "highest_polar_longitudinal_frequency_cm-1": 869, "lines": [{"frequency_cm-1": 26, "symmetry": "B1", "relative_intensity": null, "raman_active": true, "kinetic_energy": "Cl 48%, Nb 45%"}, {"frequency_cm-1": 42, "symmetry": "A1", "relative_intensity": null, "raman_active": true, "kinetic_energy": "Nb 49%, Cl 43%"}, {"frequency_cm-1": 48, "symmetry": "E (⊥ c)", "relative_intensity": 0, "raman_active": true, "kinetic_energy": "Nb 49%, Cl 40%"}, {"frequency_cm-1": 60, "symmetry": "A2", "relative_intensity": null, "raman_active": false, "kinetic_energy": "Nb 52%, Cl 39%"}, {"frequency_cm-1": 66, "symmetry": "E (⊥ c)", "relative_intensity": 0, "raman_active": true, "kinetic_energy": "Nb 48%, Cl 46%"}, {"frequency_cm-1": 70, "symmetry": "A2", "relative_intensity": null, "raman_active": false, "kinetic_energy": "Cl 90%"}, {"frequency_cm-1": 89, "symmetry": "E (⊥ c)", "relative_intensity": 0, "raman_active": true, "kinetic_energy": "Cl 95%"}, {"frequency_cm-1": 93, "symmetry": "B1", "relative_intensity": null, "raman_active": true, "kinetic_energy": "Cl 82%, Nb 17%"}, {"frequency_cm-1": 101, "symmetry": "A1", "relative_intensity": null, "raman_active": true, "kinetic_energy": "Cl 47%, Nb 42%"}, {"frequency_cm-1": 106, "symmetry": "B1", "relative_intensity": null, "raman_active": true, "kinetic_energy": "Cl 95%"}, {"frequency_cm-1": 108, "symmetry": "B2 (∥ c)", "relative_intensity": 0, "raman_active": true, "kinetic_energy": "Nb 50%, Cl 31%, O 18%"}, {"frequency_cm-1": 116, "symmetry": "E (⊥ c)", "relative_intensity": 0, "raman_active": true, "kinetic_energy": "Cl 100%"}, {"frequency_cm-1": 119, "symmetry": "A2", "relative_intensity": null, "raman_active": false, "kinetic_energy": "Cl 97%"}, {"frequency_cm-1": 125, "symmetry": "A1", "relative_intensity": null, "raman_active": true, "kinetic_energy": "Cl 85%"}, {"frequency_cm-1": 129, "symmetry": "B2 (∥ c)", "relative_intensity": 0, "raman_active": true, "kinetic_energy": "Cl 94%"}, {"frequency_cm-1": 131, "symmetry": "E (⊥ c)", "relative_intensity": 0, "raman_active": true, "kinetic_energy": "Cl 99%"}, {"frequency_cm-1": 132, "symmetry": "B2 (∥ c)", "relative_intensity": 0, "raman_active": true, "kinetic_energy": "Cl 99%"}, {"frequency_cm-1": 135, "symmetry": "A1", "relative_intensity": null, "raman_active": true, "kinetic_energy": "Cl 96%"}, {"frequency_cm-1": 138, "symmetry": "E (⊥ c)", "relative_intensity": 0, "raman_active": true, "kinetic_energy": "Cl 88%"}, {"frequency_cm-1": 148, "symmetry": "E (⊥ c)", "relative_intensity": 0, "raman_active": true, "kinetic_energy": "Cl 55%, Nb 42%"}, {"frequency_cm-1": 158, "symmetry": "B2 (∥ c)", "relative_intensity": 4, "raman_active": true, "kinetic_energy": "Cl 57%, Nb 41%"}, {"frequency_cm-1": 160, "symmetry": "A1", "relative_intensity": null, "raman_active": true, "kinetic_energy": "Cl 58%, Nb 40%"}, {"frequency_cm-1": 196, "symmetry": "B1", "relative_intensity": null, "raman_active": true, "kinetic_energy": "Cl 60%, O 31%"}, {"frequency_cm-1": 199, "symmetry": "A2", "relative_intensity": null, "raman_active": false, "kinetic_energy": "Cl 64%, O 27%"}, {"frequency_cm-1": 233, "symmetry": "E (⊥ c)", "relative_intensity": 1, "raman_active": true, "kinetic_energy": "Cl 83%"}, {"frequency_cm-1": 273, "symmetry": "E (⊥ c)", "relative_intensity": 9, "raman_active": true, "kinetic_energy": "O 46%, Cl 33%, Nb 21%"}, {"frequency_cm-1": 283, "symmetry": "A1", "relative_intensity": null, "raman_active": true, "kinetic_energy": "Cl 85%"}, {"frequency_cm-1": 284, "symmetry": "B2 (∥ c)", "relative_intensity": 0, "raman_active": true, "kinetic_energy": "Cl 88%"}, {"frequency_cm-1": 285, "symmetry": "B1", "relative_intensity": null, "raman_active": true, "kinetic_energy": "O 57%, Cl 42%"}, {"frequency_cm-1": 286, "symmetry": "E (⊥ c)", "relative_intensity": 0, "raman_active": true, "kinetic_energy": "O 74%, Cl 26%"}, {"frequency_cm-1": 286, "symmetry": "A2", "relative_intensity": null, "raman_active": false, "kinetic_energy": "O 59%, Cl 40%"}, {"frequency_cm-1": 287, "symmetry": "E (⊥ c)", "relative_intensity": 1, "raman_active": true, "kinetic_energy": "Cl 42%, O 42%, Nb 16%"}, {"frequency_cm-1": 298, "symmetry": "A1", "relative_intensity": null, "raman_active": true, "kinetic_energy": "O 81%"}, {"frequency_cm-1": 300, "symmetry": "B2 (∥ c)", "relative_intensity": 0, "raman_active": true, "kinetic_energy": "O 80%"}, {"frequency_cm-1": 382, "symmetry": "B1", "relative_intensity": null, "raman_active": true, "kinetic_energy": "Cl 73%, Nb 27%"}, {"frequency_cm-1": 395, "symmetry": "E (⊥ c)", "relative_intensity": 9, "raman_active": true, "kinetic_energy": "Cl 83%, Nb 17%"}, {"frequency_cm-1": 417, "symmetry": "A1", "relative_intensity": null, "raman_active": true, "kinetic_energy": "Cl 73%, Nb 26%"}, {"frequency_cm-1": 419, "symmetry": "E (⊥ c)", "relative_intensity": 6, "raman_active": true, "kinetic_energy": "Cl 60%, Nb 39%"}, {"frequency_cm-1": 422, "symmetry": "B2 (∥ c)", "relative_intensity": 0, "raman_active": true, "kinetic_energy": "Cl 69%, Nb 30%"}, {"frequency_cm-1": 426, "symmetry": "A2", "relative_intensity": null, "raman_active": false, "kinetic_energy": "Cl 70%, Nb 30%"}, {"frequency_cm-1": 646, "symmetry": "E (⊥ c)", "relative_intensity": 0, "raman_active": true, "kinetic_energy": "O 90%", "motion": "stretches Nb–O"}, {"frequency_cm-1": 649, "symmetry": "A1", "relative_intensity": null, "raman_active": true, "kinetic_energy": "O 90%", "motion": "stretches Nb–O"}, {"frequency_cm-1": 649, "symmetry": "B2 (∥ c)", "relative_intensity": 100, "raman_active": true, "kinetic_energy": "O 90%", "motion": "stretches Nb–O"}]}, "structure": {"cell": {"a": 10.84, "c": 3.879}, "sites": [["Nb", "4e", 0.1276, 0.6276, 0.2025], ["O", "4e", 0.1154, 0.6154, 0.746], ["Cl", "4e", 0.3939, 0.8939, 0.7393], ["Cl", "8f", 0.107, 0.8363, 0.2532]], "relaxed_in": "r²SCAN+rVV10", "starting_structure": "a measured one from the Crystallography Open Database"}, "ground_state": {"method": "r²SCAN+rVV10", "program": "dft", "energy_above_hull_meV_per_atom": 0, "magnetic_order": "none"}, "notes_on_the_results": {"notes": ["The Born charges, as means over directions and each element's atoms, are 5.47 for Nb, −2.67 for O and −0.94 for Cl. A line's dipole needn't follow from the mean Born charges, since their principal values run from 3.99 to 7.69 for Nb, from −6.48 to −0.59 for O and from −1.91 to −0.30 for Cl."]}, "run_times": {"this_property": ["r²SCAN+rVV10 finite-difference Γ-point phonons with their ground state (20 atoms, 24 k-points): 59 s on 16 vCPUs (AMD EPYC).", "r²SCAN DFPT permittivity and Born charges with their ground state (20 atoms, 24 k-points, further k-points of its own for the field's response): 27 s on 16 vCPUs (AMD EPYC).", "Together these used 23 vCPU-minutes."]}}